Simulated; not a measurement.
{"series": "RuO(CH2CHCHCH2)* → RuO* + CH2CHCHCH2*, on the clean faces of conductors", "what_changes": "the face", "about": "These values are gathered from the members' own records, and the series may have further members that aren't given here. A pair of members is compared in the methods that have both. The methods disagree on it if two put it in opposite orders, each by more than any stated margin, and it's otherwise too close to tell if one is within that margin. Signs are counted likewise. A percentage is null where the mean size is within the margin. Agreement between methods doesn't show that they're right.", "quantities": [{"quantity": "the reaction's energy, in eV", "methods_and_checks": ["Plane-wave PAW DFT. rev-vdW-DF2 made the structures and vibrations, from starts that learned potentials proposed, and r²SCAN+rVV10, optB88-vdW and RPBE are single points on those structures. optB88-vdW is close kin to rev-vdW-DF2, so their agreement shows little, and RPBE has no dispersion, so it binds large fragments too weakly. A star marks what is adsorbed. Each fragment is alone in its cell on a clean face, where a film that grows is crowded and rough. Energies are electronic, with no zero-point energy unless they say so. Against 9 binding energies of H, O and small molecules on Ru, Rh and Ir, derived from measurements, the mean absolute error was 0.33 eV (29% of the mean size) in rev-vdW-DF2, 0.49 (43%) in r²SCAN+rVV10, 0.33 (29%) in optB88-vdW and 0.29 (25%) in RPBE. In rev-vdW-DF2, all of them were too strong. RPBE's error is mostly that of NH₃ and two alkanes, which it binds too weakly or not at all. In rev-vdW-DF2, 7 differences between them of over 0.2 eV (0.61 on average) were 25% off, and 100% had the right sign. So rev-vdW-DF2 missed our pass mark (0.2 eV and 25%, with differences under 50% off and 85% right in sign). Trends between faces are barely tested. No measured case had a halogen, a precursor or a large ligand, or was on Mo or a compound. In all 26 whole reactions that were checked against tabulated enthalpies (of metal halides, carbonyls and RuO₄), all four methods put the way from the gaseous precursor to the film too far uphill, by a mean 1.6 to 1.9 eV a molecule (47% to 57% of the mean size). Their spread doesn't show this error, and how it's shared among the steps is unknown."], "members": [{"member": "Ru(0001)", "rev-vdW-DF2": 0.1, "r²SCAN+rVV10": 0.14, "optB88-vdW": 0.17, "RPBE": -0.06}, {"member": "Ru(10-11)", "rev-vdW-DF2": -0.01, "r²SCAN+rVV10": -0.04, "optB88-vdW": 0.07, "RPBE": 0.0}, {"member": "Ru(10-15)", "rev-vdW-DF2": -0.62, "r²SCAN+rVV10": -0.61, "optB88-vdW": -0.61, "RPBE": -0.66}], "agreement": {"margin": 0.05, "all methods but RPBE": {"on_each_member's_sign": {"agree": 2, "disagree": 0, "too_close_to_tell": 1}, "on_each_pair's_order": {"agree": 3, "disagree": 0}}, "all methods": {"on_each_member's_sign": {"agree": 1, "disagree": 1, "too_close_to_tell": 1}, "on_each_pair's_order": {"agree": 2, "disagree": 1}}, "r²SCAN+rVV10 against rev-vdW-DF2": {"on_each_member's_sign": {"agree": 2, "disagree": 0, "too_close_to_tell": 1}, "on_each_pair's_order": {"agree": 3, "disagree": 0}, "mean_difference": 0.00667, "mean_absolute_difference_as_percent_of_the_mean_size": 11.0, "mean_absolute_difference_in_changes_between_members_as_percent_of_their_mean_size": 9.7}, "optB88-vdW against rev-vdW-DF2": {"on_each_member's_sign": {"agree": 2, "disagree": 0, "too_close_to_tell": 1}, "on_each_pair's_order": {"agree": 3, "disagree": 0}, "mean_difference": 0.0533, "mean_absolute_difference_as_percent_of_the_mean_size": 21.9, "mean_absolute_difference_in_changes_between_members_as_percent_of_their_mean_size": 9.7}, "RPBE against rev-vdW-DF2": {"on_each_member's_sign": {"agree": 1, "disagree": 1, "too_close_to_tell": 1}, "on_each_pair's_order": {"agree": 2, "disagree": 1}, "mean_difference": -0.0633, "mean_absolute_difference_as_percent_of_the_mean_size": 28.8, "mean_absolute_difference_in_changes_between_members_as_percent_of_their_mean_size": 23.6}}}, {"quantity": "the barrier, as the rise from the reactants to the highest of them, the top and the products, in eV", "methods_and_checks": ["Plane-wave PAW DFT. rev-vdW-DF2 made the structures and vibrations, from starts that learned potentials proposed, and r²SCAN+rVV10, optB88-vdW and RPBE are single points on those structures. optB88-vdW is close kin to rev-vdW-DF2, so their agreement shows little, and RPBE has no dispersion, so it binds large fragments too weakly. A star marks what is adsorbed. Each fragment is alone in its cell on a clean face, where a film that grows is crowded and rough. Energies are electronic, with no zero-point energy unless they say so. Against 15 barriers of small molecules on Ru, Rh, Ir and NiAl, derived from measurements (three are those of functionals that match molecular beams, one of them RPBE), the mean absolute error was 0.41 eV (46% of the mean size) in rev-vdW-DF2, 0.50 (55%) in r²SCAN+rVV10, 0.35 (39%) in optB88-vdW and 0.16 (18%) in RPBE. On average rev-vdW-DF2 put the 7 from the gas 0.56 eV (77%) too low, the 5 splittings on the surface 0.29 eV (31%) too low and the 3 recombinations 0.28 eV (22%) too high. In rev-vdW-DF2, 29 differences between them of over 0.2 eV (0.87 on average) were 58% off, and 86% had the right sign. So rev-vdW-DF2 missed our pass mark (0.2 eV and 25%, with differences under 50% off and 85% right in sign). RPBE met it. Trends between faces are barely tested. No measured case had a halogen, a precursor or a large ligand, or was on Mo or a silicide. In all 26 whole reactions that were checked against tabulated enthalpies (of metal halides, carbonyls and RuO₄), all four methods put the way from the gaseous precursor to the film too far uphill, by a mean 1.6 to 1.9 eV a molecule (47% to 57% of the mean size). Their spread doesn't show this error, and how it's shared among the steps is unknown."], "members": [{"member": "Ru(0001)", "rev-vdW-DF2": 0.64, "r²SCAN+rVV10": 0.71, "optB88-vdW": 0.7, "RPBE": 0.53}, {"member": "Ru(10-11)", "rev-vdW-DF2": 0.98, "r²SCAN+rVV10": 1.06, "optB88-vdW": 1.01, "RPBE": 1.07}, {"member": "Ru(10-15)", "note": "The Ru–C distance is already 2.66 Å in the minimum before this saddle, as such a bond is stretched in the reactant too. ", "rev-vdW-DF2": 0.25, "r²SCAN+rVV10": 0.32, "optB88-vdW": 0.19, "RPBE": 0.21}], "agreement": {"margin": 0.05, "all methods but RPBE": {"on_each_member's_sign": {"agree": 3, "disagree": 0}, "on_each_pair's_order": {"agree": 3, "disagree": 0}}, "all methods": {"on_each_member's_sign": {"agree": 3, "disagree": 0}, "on_each_pair's_order": {"agree": 3, "disagree": 0}}, "r²SCAN+rVV10 against rev-vdW-DF2": {"on_each_member's_sign": {"agree": 3, "disagree": 0}, "on_each_pair's_order": {"agree": 3, "disagree": 0}, "mean_difference": 0.0733, "mean_absolute_difference_as_percent_of_the_mean_size": 11.8, "mean_absolute_difference_in_changes_between_members_as_percent_of_their_mean_size": 1.4}, "optB88-vdW against rev-vdW-DF2": {"on_each_member's_sign": {"agree": 3, "disagree": 0}, "on_each_pair's_order": {"agree": 3, "disagree": 0}, "mean_difference": 0.01, "mean_absolute_difference_as_percent_of_the_mean_size": 8.0, "mean_absolute_difference_in_changes_between_members_as_percent_of_their_mean_size": 16.4}, "RPBE against rev-vdW-DF2": {"on_each_member's_sign": {"agree": 3, "disagree": 0}, "on_each_pair's_order": {"agree": 3, "disagree": 0}, "mean_difference": -0.02, "mean_absolute_difference_as_percent_of_the_mean_size": 12.8, "mean_absolute_difference_in_changes_between_members_as_percent_of_their_mean_size": 27.4}}}]}